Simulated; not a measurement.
{"formula": "C14H12CoN8", "space_group": "P-1", "property": "effective masses", "method": {"name": "r²SCAN+rVV10 without spin–orbit coupling or phonons, as the bare bands' conductivity masses, averaged over each edge's carriers at 300 K", "program": "The DFT code and BoltzTraP2 26.3.1"}, "notes": ["A carrier's mass is the harmonic mean over directions.", "The distance to the next band is the least at one k-point, among the states within 0.1 eV of the edge.", "A density-of-states mass is that of one band with both spins which would hold as many carriers.", "The moments are held in their order, which a real crystal may have lost at 300 K. Another order, even of nearly the same energy, can halve or double a heavy mass.", "Values are capped at 50 mₑ. A heavier mass is only rough, and the interpolation's noise can make it far too light.", "Coordinates of k are in the reciprocal axes of the conventional cell.", "The remaining notes are on the crystal's structure and ground state.", "r²SCAN makes azides too stable beside N₂. So an azide can seem stable though the real one would release energy by giving off N₂.", "Without a U, the gap in r²SCAN+rVV10 of a compound with moments on an open d shell can be several times too narrow.", "r²SCAN+rVV10 can choose the wrong magnetic order, or give one to a crystal that really has none."], "caution": "Some of these results are doubtful; see the notes after them.", "values": {"electron_mass_mₑ": 13, "electron_masses_by_direction_mₑ": {"at 8° from a": 5.1, "at 9° from b": 30, "at 7° from the normal to the ab plane": "over 50"}, "electron_density_of_states_mass_mₑ": 5.0, "effective_density_of_conduction_states_at_300_K_per_cm3": 2.8e+20, "conduction_bottom_at": "zone-boundary point k = (0.5, 0.5, 0.5)", "distance_to_the_next_conduction_band_of_its_spin_eV": 0.06, "distance_to_the_conduction_bottom_of_the_other_spin_eV": 0.47, "hole_mass_mₑ": 18, "hole_masses_by_direction_mₑ": {"at 14° from [10−1]": 10, "at 20° from [1−11]": 21, "at 20° from b": 42}, "hole_density_of_states_mass_mₑ": 7.0, "effective_density_of_valence_states_at_300_K_per_cm3": 4.7e+20, "valence_top_at": "near k = (−0.12, 0.06, 0.26)", "distance_to_the_next_valence_band_of_its_spin_eV": 0.04, "distance_to_the_valence_top_of_the_other_spin_eV": 0.08}, "structure": {"cell": {"a": 9.368, "b": 9.346, "c": 9.542, "alpha": 60.45, "beta": 67.83, "gamma": 75.65}, "sites": [["Co", "2i", 0.1088, 0.3297, 0.075], ["C", "2i", 0.1197, 0.4058, 0.376], ["C", "2i", 0.1493, 0.1728, 0.8078], ["C", "2i", 0.2755, 0.3653, 0.2765], ["C", "2i", 0.2826, 0.8037, 0.1215], ["C", "2i", 0.2898, 0.7573, 0.0041], ["C", "2i", 0.3006, 0.1815, 0.82], ["C", "2i", 0.4073, 0.3664, 0.3124], ["C", "2i", 0.4202, 0.8098, 0.1483], ["C", "2i", 0.4214, 0.8652, 0.2607], ["C", "2i", 0.4281, 0.2868, 0.0663], ["C", "2i", 0.4345, 0.7137, 0.9057], ["C", "2i", 0.4355, 0.2376, 0.944], ["C", "2i", 0.4399, 0.1305, 0.7242], ["C", "2i", 0.4487, 0.6723, 0.778], ["N", "2i", 0.0281, 0.1093, 0.224], ["N", "2i", 0.098, 0.9234, 0.677], ["N", "2i", 0.0933, 0.5344, 0.851], ["N", "2i", 0.177, 0.5528, 0.7121], ["N", "2i", 0.2179, 0.9634, 0.5797], ["N", "2i", 0.2565, 0.5663, 0.5814], ["N", "2i", 0.286, 0.328, 0.1544], ["N", "2i", 0.2994, 0.234, 0.9273], ["H", "2i", 0.0619, 0.5116, 0.2927], ["H", "2i", 0.0653, 0.2698, 0.8287], ["H", "2i", 0.0474, 0.3021, 0.4416], ["H", "2i", 0.1299, 0.4364, 0.4678], ["H", "2i", 0.1022, 0.055, 0.9058], ["H", "2i", 0.1633, 0.1796, 0.6862], ["H", "2i", 0.1733, 0.8424, 0.1932], ["H", "2i", 0.186, 0.7552, 0.9801], ["H", "2i", 0.3139, 0.9053, 0.3333], ["H", "2i", 0.3462, 0.6739, 0.7508], ["H", "2i", 0.3931, 0.3998, 0.411], ["H", "2i", 0.4351, 0.0867, 0.64]], "relaxed_in": "r²SCAN+rVV10", "starting_structure": "a measured one from the Crystallography Open Database"}, "ground_state": {"method": "r²SCAN+rVV10", "program": "dft", "energy_above_hull_meV_per_atom": 241, "magnetic_order": "ferromagnetic", "kind_of_order_is_decided_in_this_method": false}, "notes_on_the_results": {"notes": ["Electrons, whose edge lies at the zone-boundary point k = (0.5, 0.5, 0.5): 5.10 mₑ at 8° from a, 29.5 at 9° from b and 110 at 7° from the normal to the ab plane, with a harmonic mean of 12.6. Their density-of-states mass, that of one band with both spins which would hold as many carriers as all their valleys do, is 5.05 mₑ. At the edge's own wavevector, the next band of its spin lies 0.16 eV higher. Among the states within 0.1 eV of the edge, that vertical distance falls to about 0.06 eV. The other spin's edge lies about 0.47 eV higher.", "HSE06 puts the valence top at zone-boundary point k = (0, 0.5, 0.5), so the holes' masses may differ from these.", "The gap of these bands, 1.40 eV, is well under HSE06's, 2.95, but HSE06 can overstate the gaps of such compounds, so either may be the nearer.", "The remaining notes are on the crystal's structure and ground state.", "Its volume ends 6% smaller than in the measured structure from which it began. The calculation leaves out thermal and zero-point expansion.", "The magnetic order is undecided, since the lowest states are too close to rank with confidence."], "on_the_method": {"known_error": "We have no test on magnets or on crystals of molecules or on bands as narrow as its electrons' and holes', whose masses depend strongly on the functional, and whose real carriers often hop as small polarons."}}, "run_times": {"this_property": ["r²SCAN+rVV10 single point with band energies, 5 runs (70 atoms, 4×4×4 k-mesh, spin-polarised): from 50 s (bands at 1 k-point) to 4.3 min (bands at 320 k-points) on 16 vCPUs, summing to 9.9 min.", "BoltzTraP2, band interpolation and Boltzmann transport (70 atoms, 9 bands, 295 irreducible k-points): 3 s on 4 vCPUs (Intel Xeon).", "Together these used 2.6 vCPU-hours."]}}